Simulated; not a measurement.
{"material": "amorphous WO₃", "defect": "O vacancy", "method": "These results are calculated by density functional theory, in the hybrid HSE06 unless a key names another functional. The film is modelled by 6 periodic cells, with no surface, which were chosen from 7 for a low energy and a wide gap. First the learned potential PET-MAD-S 1.6 quenched them from the melt at about 70 K/ps, with springs to keep hot anions from pairing. r²SCAN then aged each by keeping whichever of over 100 local disturbances lowered it, and r²SCAN+rVV10 relaxed it to zero stress. Plain r²SCAN then relaxed its atoms once more. Each site is a random O atom of a cell. The film only relaxes about the defect, and isn't melted or annealed with it. The search can move the defect by a bond or more, and to another place at each charge. Our plane-wave PAW DFT code relaxed each charge at fixed volume and spin, first in r²SCAN (500 eV) from distorted starts and from the neighbouring charges' structures, and then in HSE06 (450 eV) from the best of those, at Γ. Spin–orbit coupling and zero-point motion are left out. Charged cells have Kumagai and Oba's correction, and vertical levels that of Gake et al., both in our own code, with the film's dielectric constants from perturbation theory in r²SCAN, at Γ in one to three of its cells. A carrier that is trapped away from the defect gets a point charge of its own, even in a neutral cell. Where such a neutral has one pair and no spin, the defect's point charge is shifted by the dipole of the ions' moves. With a distant carrier the correction is rough, and can be off by more than the error stated below.", "known_error": "In our tests, mostly on vacancies, H and main-group guests in oxides and nitrides, a site's thermodynamic level in HSE06 moved by 0.05 eV in VASP at the same structures (root mean square), by 0.2 in a cell four times as large, and by 0.2 with 60% more starts, which moved a mean of six sites by 0.1. Most hardly moved, and a few by 1 eV or more. Those starts moved HSE06's vertical levels by 0.4 eV, and formation energies in both HSE06 and r²SCAN by 0.2, apart from two sites in Si₃N₄. Where we compared them, HSE06's gaps of such cells lay from about 1.5 eV under measured ones (SiO₂ and AlN) to about 1 over (Nb₂O₅), so whether a level near an edge is in a real film's gap isn't settled.", "check_against_measurements": "In HSE06, eleven vertical levels in amorphous oxides were 0.9 eV from measured absorption, photoemission and detrapping energies (root mean square), which misses our bar of 0.6, though an absorption also has the attraction that these leave out. The error in a change was 1.2 eV, against 2.1 for predicting none. HSE06's thermodynamic levels in two silicate glasses failed against redox potentials in melts: under 80% of pairs were in order, and changes were worse than predicting none. A melt compensates each charge and these cells don't, and the errors follow the defect's charge, by about 1 eV for each unit.", "definitions": "A level is the Fermi level at which two relaxed charges are equal in energy, whatever barrier lies between them. A vertical level keeps the atoms of its first charge, and has no attraction between electron and hole. Each method's edges are its own highest filled and lowest empty levels of the same cell with nothing added. They can be tail states, and they and the film's own traps can lie on the miscoordinated atoms that a fast quench leaves. U is the level at which a charge gains an electron less that at which it loses one. It is given only at sites where every carrier is on or beside the defect, so its mean needn't be the difference of the mean levels. A carrier counts as spread if under about half of it lies in a sphere of 15 atoms' volume. So small a cell can't hold a shallow, hydrogen-like state. A state with no unpaired electron is spin-restricted. Some vertical levels' final states were also tried with two unpaired electrons, of parallel or opposed spins, and the lowest that is on or beside the defect counts. Each method has its own state of each charge, which is the lowest that it found before any correction, except that one with a spread carrier has to be 0.7 eV lower to count, and one with a carrier trapped elsewhere 0.5 eV. Charges that weren't tried can be lower, as the film itself can trap further carriers. A bond is any contact within 0.45 Å of the covalent radii's sum that no third atom bridges at over 80°. But two cations, or two anions, that have two N or O neighbours in common count as bonded only if they share a filled orbital near the gap. Formation energies have the Fermi level at the method's own valence edge, and exchange atoms with O₂ molecules. They leave out what the glass itself gained, where undoing the defect shows a gain. That as first relaxed is of the vacancy where it was made, with no search. An atom's spin or share is that in its Voronoi cell. Where a state lists contacts between the film's cations, two that have an N or O neighbour in common appear only if they share a filled orbital near the gap. A real bond can be missing from that list.", "charges_tried": ["+2", "+1", "0", "−1", "−2"], "site": "4 of 6", "place_angstrom": [7.66, 11.94, 13.48], "bonds_of_the_O_that_was_there_in_r2scan": "W at 1.68 Å", "the_host_cells_atoms_by_number_of_bonds_in_r2scan": {"O": {"1": 19, "2": 57, "3": 5}, "W": {"4": 2, "5": 10, "6": 15}}, "structure_before_relaxing_made_from_the_r2scan_host": {"lattice_angstrom": [[11.431, 1.325, -2.055], [1.124, 13.928, 0.415], [-1.978, 0.511, 13.514]], "positions_angstrom": {"O1": [3.2, 6.25, 3.5], "O2": [7.05, 8.84, 0.23], "O3": [9.49, 2.51, 4.41], "O4": [0.54, 2.2, 6.27], "O5": [6.34, 2.39, -1.17], "O6": [10.69, 13.88, 4.27], "O7": [8.64, 14.05, 0.04], "O8": [5.62, 5.25, 11.25], "O9": [0.98, 9.41, 4.62], "O10": [8.27, 1.35, 2.01], "O11": [3.56, 6.27, 8.43], "O12": [8.55, 11.13, 5.32], "O13": [7.26, 13.14, 9.06], "O14": [10.4, 10.38, 7.37], "O15": [6.37, 2.67, 10.23], "O16": [5.33, 1.61, 7.97], "O17": [4.33, 9.61, 0.04], "O18": [4.48, 1.86, 2.09], "O19": [3.82, 9.11, 11.07], "O20": [3.67, 11.25, 3.36], "O21": [5.76, 5.22, 2.84], "O22": [-1.03, 11.6, 11.12], "O23": [11.24, 13.14, 6.63], "O24": [1.69, 2.3, 2.77], "O25": [0.17, 7.89, 0.88], "O26": [0.58, 6.69, 4.61], "O27": [1.44, 10.35, 10.63], "O28": [2.45, 7.39, 6.14], "O29": [1.41, 13.64, 7.34], "O30": [6.01, 12.01, 4.44], "O31": [4.66, 12.46, 0.79], "O32": [6.53, 11.62, 7.15], "O33": [4.87, 10.56, 9.06], "O34": [4.22, 13.76, 3.25], "O35": [3.7, 3.9, 9.62], "O36": [6.01, 10.63, 2.2], "O37": [5.68, 4.47, 7.84], "O38": [2.9, 1.15, 5.2], "O39": [2.17, 9.23, 2.4], "O40": [11.5, 11.4, 4.9], "O41": [1.48, 4.35, 5.12], "O42": [3.83, 5.21, 6.0], "O43": [-1.5, 8.32, 5.34], "O44": [10.07, 16.51, 0.05], "O45": [10.23, 1.67, 7.07], "O46": [4.93, 12.65, 12.96], "O47": [3.14, -0.08, 7.71], "O48": [6.78, 2.59, 3.75], "O49": [1.82, 11.63, 5.4], "O50": [3.94, 4.29, 1.57], "O51": [3.28, 2.9, 7.21], "O52": [2.55, 8.77, 8.72], "O53": [3.45, 11.89, 10.87], "O54": [3.1, 14.53, 11.92], "O55": [1.32, 12.4, 12.23], "O56": [5.68, 14.54, 10.8], "O57": [2.41, 15.31, 9.29], "O58": [2.36, 11.25, 8.11], "O59": [0.99, 11.76, 2.71], "O60": [1.59, 10.38, 0.25], "O61": [7.95, 1.19, 8.62], "O62": [6.45, 11.77, 10.97], "O63": [7.92, 1.33, 5.91], "O64": [0.25, 7.52, 7.42], "O65": [6.55, 3.11, 1.23], "O66": [6.94, -0.07, 11.0], "O67": [8.9, 12.85, 7.01], "O68": [6.73, 13.31, 2.24], "O69": [5.19, 7.74, 2.18], "O70": [1.44, 5.14, 7.63], "O71": [2.03, 8.49, -1.16], "O72": [3.29, 6.58, 13.56], "O73": [4.15, 3.15, 4.1], "O74": [2.82, 6.93, 0.98], "O75": [1.2, 6.7, 9.9], "O76": [-1.05, 4.84, 6.06], "O77": [6.34, 14.09, 6.29], "O78": [-0.59, 3.18, 8.2], "O79": [7.76, 10.2, 9.12], "O80": [8.13, 13.72, 4.56], "W81": [-0.1, 1.39, 7.91], "W82": [6.54, 11.37, 9.06], "W83": [9.46, 15.22, 4.28], "W84": [5.48, 3.41, 2.76], "W85": [1.13, 11.89, 7.05], "W86": [3.16, 12.92, 12.4], "W87": [1.75, 8.44, 0.72], "W88": [5.01, 3.72, 10.87], "W89": [3.12, 1.65, 3.37], "W90": [6.05, 0.86, 9.54], "W91": [7.59, 1.82, 0.3], "W92": [2.4, 5.95, 5.01], "W93": [10.13, 11.55, 6.18], "W94": [0.28, 10.89, 12.04], "W95": [0.15, 8.14, 5.63], "W96": [5.65, 9.17, 1.14], "W97": [1.84, 7.11, 8.4], "W98": [6.77, 12.91, 12.43], "W99": [3.19, 10.18, 9.94], "W100": [3.9, 1.12, 6.79], "W101": [1.99, 10.71, 3.57], "W102": [5.31, 12.41, 2.5], "W103": [9.91, 14.45, 7.63], "W104": [0.3, 4.03, 6.68], "W105": [4.0, 4.58, 7.75], "W106": [4.41, 6.02, 1.5], "W107": [7.2, 12.54, 5.62]}}, "gap_in_hse06_ev": 3.85, "gap_in_r2scan_ev": 2.79, "levels": [{"charges": "+2/+1", "above_valence_edge_in_hse06_ev": 3.32, "below_conduction_edge_in_hse06_ev": 0.53, "above_valence_edge_in_r2scan_ev": 2.53}, {"charges": "+1/0", "above_valence_edge_in_hse06_ev": 3.37, "below_conduction_edge_in_hse06_ev": 0.49, "above_valence_edge_in_r2scan_ev": 2.65, "notes_on_hse06": ["Here a carrier lies mainly on the film's atoms beyond the defect's first neighbours at charge 0, in a trap that the film has anyway or that the defect made, or the defect has moved."]}, {"charges": "0/−1", "above_valence_edge_in_hse06_ev": 3.26, "below_conduction_edge_in_hse06_ev": 0.6, "above_valence_edge_in_r2scan_ev": 2.62, "notes_on_hse06": ["Here a carrier lies mainly on the film's atoms beyond the defect's first neighbours at charge 0 and −1, in a trap that the film has anyway or that the defect made, or the defect has moved."]}, {"charges": "−1/−2", "above_valence_edge_in_hse06_ev": null, "below_conduction_edge_in_hse06_ev": null, "notes_on_hse06": ["Here there is no value, as our model of point charges can't reliably place the carriers of charge −2."]}, {"charges": "+1/−1", "above_valence_edge_in_hse06_ev": 3.31, "below_conduction_edge_in_hse06_ev": 0.54, "above_valence_edge_in_r2scan_ev": 2.64, "notes_on_hse06": ["Here a carrier lies mainly on the film's atoms beyond the defect's first neighbours at charge −1, in a trap that the film has anyway or that the defect made, or the defect has moved."]}, {"charges": "+2/−1", "above_valence_edge_in_hse06_ev": 3.32, "below_conduction_edge_in_hse06_ev": 0.54, "above_valence_edge_in_r2scan_ev": 2.6, "notes_on_hse06": ["Here a carrier lies mainly on the film's atoms beyond the defect's first neighbours at charge −1, in a trap that the film has anyway or that the defect made, or the defect has moved."]}], "vertical_levels": [{"from_charge": "+1", "to_charge": "+2", "above_valence_edge_in_hse06_ev": 2.52, "below_conduction_edge_in_hse06_ev": 1.34}], "neutral_formation_energy_as_first_relaxed_in_hse06_ev": 4.59, "neutral_formation_energy_as_first_relaxed_in_r2scan_ev": 4.9, "states_in_hse06": [{"charge": "+2", "unpaired_electrons": 0, "lowest_of_the_charges_tried_at_fermi_levels": "unknown, as one charge has no reliable energy", "formation_energy_in_hse06_ev": -4.08, "formation_energy_in_r2scan_ev": -2.36, "correction_included_in_hse06_ev": -0.04, "O_atoms_that_moved_over_1.2_angstrom_and_may_have_moved_the_defect": 2, "unpaired_electrons_tried_in_either_method": [0], "starts": {"HSE06": 2, "r²SCAN": 11}, "largest_force_ev_per_angstrom": 0.024, "relaxed_positions_of_atoms_that_moved_over_0.15_angstrom": {"O1": [3.1, 6.43, 3.4], "O2": [7.82, 8.63, 1.2], "O3": [9.61, 2.5, 4.23], "O4": [0.43, 2.34, 5.71], "O5": [6.5, 2.73, -1.35], "O6": [10.71, 13.93, 4.06], "O7": [8.25, 14.26, 0.11], "O8": [6.03, 5.54, 11.14], "O9": [0.73, 9.4, 4.46], "O10": [8.04, 1.28, 1.94], "O11": [3.66, 6.34, 8.13], "O12": [8.63, 11.13, 5.61], "O13": [7.49, 13.31, 9.19], "O14": [10.41, 10.89, 7.9], "O15": [6.61, 2.93, 10.13], "O16": [4.83, 1.47, 8.77], "O17": [5.47, 9.71, 0.14], "O18": [4.44, 1.72, 2.31], "O19": [3.71, 8.8, 11.04], "O20": [3.59, 10.85, 3.46], "O21": [5.66, 5.14, 3.05], "O22": [-0.72, 12.07, 10.97], "O23": [11.22, 13.32, 6.45], "O24": [1.72, 2.03, 3.06], "O25": [0.2, 7.23, 0.5], "O27": [1.41, 10.23, 10.42], "O28": [2.43, 7.51, 6.01], "O29": [1.45, 13.59, 7.02], "O30": [5.99, 12.13, 4.81], "O31": [4.57, 11.97, 1.2], "O32": [6.65, 11.67, 7.38], "O33": [4.85, 10.59, 9.22], "O34": [4.2, 13.53, 3.51], "O35": [4.15, 4.23, 9.42], "O36": [6.17, 10.41, 2.79], "O37": [6.0, 4.74, 7.41], "O38": [2.97, 0.9, 5.5], "O39": [1.84, 9.19, 2.0], "O41": [1.45, 4.46, 4.99], "O42": [3.85, 5.3, 5.77], "O43": [-1.62, 8.27, 5.47], "O44": [10.0, 16.72, 0.3], "O45": [10.46, 1.87, 6.81], "O46": [4.84, 12.54, 13.25], "O47": [3.65, -0.58, 7.93], "O49": [1.77, 11.42, 5.28], "O50": [3.9, 4.21, 1.77], "O51": [3.8, 2.97, 7.12], "O52": [2.68, 8.79, 8.57], "O53": [3.4, 11.52, 11.18], "O54": [2.58, 13.82, 12.33], "O55": [1.23, 11.42, 12.67], "O56": [7.61, 12.26, 13.45], "O57": [2.89, 15.25, 8.28], "O60": [0.85, 9.81, -0.4], "O61": [7.98, 1.49, 8.41], "O62": [6.1, 12.34, 11.0], "O63": [8.15, 1.39, 5.74], "O65": [6.39, 3.17, 1.29], "O66": [6.39, 0.48, 11.08], "O67": [8.96, 13.06, 7.02], "O68": [6.64, 13.07, 2.38], "O69": [5.3, 7.58, 2.18], "O70": [1.43, 5.24, 7.48], "O71": [2.34, 8.2, -1.28], "O72": [3.36, 6.3, 13.67], "O73": [4.14, 2.99, 4.32], "O75": [1.44, 6.7, 9.8], "O76": [-1.07, 5.02, 6.16], "O77": [6.47, 14.23, 6.59], "O78": [-0.31, 3.03, 7.94], "O79": [7.56, 10.5, 9.62], "W81": [-0.23, 1.36, 7.06], "W82": [6.37, 11.62, 9.27], "W83": [9.32, 15.02, 4.13], "W84": [5.35, 3.37, 2.98], "W85": [1.14, 11.75, 6.89], "W86": [2.99, 12.26, 12.81], "W87": [1.61, 8.12, 0.46], "W88": [5.34, 4.05, 10.75], "W89": [3.16, 1.4, 3.61], "W90": [6.43, 1.06, 9.39], "W91": [7.4, 2.1, 0.27], "W92": [2.38, 6.08, 4.92], "W93": [10.11, 11.68, 6.37], "W94": [0.01, 10.54, 11.7], "W96": [6.23, 9.03, 1.57], "W97": [1.96, 7.13, 8.27], "W98": [6.45, 13.17, 12.66], "W99": [3.2, 9.98, 9.98], "W100": [3.41, 1.02, 7.28], "W101": [1.86, 10.51, 3.37], "W102": [5.31, 12.15, 2.85], "W103": [10.22, 14.7, 7.52], "W104": [0.33, 4.18, 6.53], "W105": [4.33, 4.69, 7.48], "W107": [7.15, 12.75, 5.99]}}, {"charge": "+1", "unpaired_electrons": 1, "carriers": "on or beside the defect", "lowest_of_the_charges_tried_at_fermi_levels": "unknown, as one charge has no reliable energy", "formation_energy_in_hse06_ev": -0.76, "formation_energy_in_r2scan_ev": 0.16, "correction_included_in_hse06_ev": 0.0, "O_atoms_that_moved_over_1.2_angstrom_and_may_have_moved_the_defect": 2, "atoms_with_most_spin": [{"atom": "W82", "spin": 0.28, "from_where_the_vacancy_was_made_angstrom": 4.4, "bonds": "O at 1.67, O at 1.86, O at 1.92, O at 1.93, O at 2.02, O at 2.71 Å"}, {"atom": "W99", "spin": 0.21, "from_where_the_vacancy_was_made_angstrom": 6.0, "bonds": "O at 1.66, O at 1.88, O at 1.93, O at 1.95, O at 1.97, O at 2.52 Å"}, {"atom": "W98", "spin": 0.16, "from_where_the_vacancy_was_made_angstrom": 1.8, "bonds": "O at 1.67, O at 1.85, O at 1.86, O at 1.92, O at 2.02 Å"}, {"atom": "W86", "spin": 0.12, "from_where_the_vacancy_was_made_angstrom": 4.6, "bonds": "O at 1.68, O at 1.85, O at 1.88, O at 1.95, O at 2.01, O at 2.27 Å"}], "unpaired_electrons_tried_in_either_method": [1], "starts": {"HSE06": 1, "r²SCAN": 14}, "largest_force_ev_per_angstrom": 0.035, "relaxed_positions_of_atoms_that_moved_over_0.15_angstrom": {"O1": [3.15, 6.4, 3.43], "O2": [7.81, 8.68, 1.19], "O4": [0.4, 2.33, 5.75], "O5": [6.5, 2.66, -1.32], "O7": [8.3, 14.19, 0.14], "O8": [6.02, 5.47, 11.21], "O9": [0.77, 9.41, 4.49], "O10": [8.05, 1.26, 1.97], "O11": [3.64, 6.36, 8.19], "O13": [7.45, 13.26, 9.22], "O14": [10.28, 10.54, 7.48], "O15": [6.58, 2.89, 10.13], "O16": [4.79, 1.42, 8.82], "O17": [5.41, 9.74, 0.2], "O18": [4.44, 1.76, 2.32], "O19": [3.62, 8.81, 11.1], "O20": [3.64, 10.9, 3.53], "O21": [5.71, 5.16, 3.04], "O22": [-0.84, 11.97, 11.03], "O23": [11.21, 13.24, 6.51], "O24": [1.73, 2.1, 3.09], "O25": [0.23, 7.31, 0.59], "O27": [1.31, 10.34, 10.52], "O28": [2.44, 7.51, 6.03], "O29": [1.44, 13.58, 7.09], "O30": [5.91, 12.16, 4.86], "O31": [4.63, 12.05, 1.25], "O32": [6.6, 11.62, 7.4], "O33": [4.84, 10.56, 9.34], "O34": [4.2, 13.6, 3.52], "O35": [4.1, 4.24, 9.48], "O36": [6.21, 10.46, 2.81], "O37": [5.99, 4.78, 7.51], "O38": [2.97, 0.96, 5.51], "O39": [1.95, 9.17, 2.14], "O42": [3.86, 5.31, 5.83], "O43": [-1.59, 8.25, 5.45], "O44": [10.03, 16.62, 0.28], "O45": [10.44, 1.79, 6.86], "O46": [5.0, 12.42, 13.36], "O47": [3.56, -0.59, 7.93], "O49": [1.77, 11.46, 5.32], "O50": [3.94, 4.24, 1.75], "O51": [3.83, 2.99, 7.17], "O53": [3.4, 11.53, 11.26], "O54": [2.95, 13.94, 12.39], "O55": [1.28, 11.73, 12.8], "O56": [7.81, 12.2, 13.47], "O57": [2.88, 15.29, 8.29], "O59": [1.15, 11.79, 2.63], "O60": [0.96, 9.91, -0.17], "O61": [7.96, 1.42, 8.44], "O62": [6.22, 12.21, 11.1], "O63": [8.12, 1.36, 5.8], "O65": [6.41, 3.13, 1.29], "O66": [6.47, 0.46, 11.11], "O68": [6.69, 13.12, 2.46], "O69": [5.32, 7.62, 2.24], "O71": [2.4, 8.34, -1.18], "O72": [3.42, 6.38, 13.69], "O73": [4.17, 3.04, 4.31], "O75": [1.39, 6.67, 9.84], "O76": [-1.03, 5.04, 6.21], "O77": [6.45, 14.23, 6.68], "O78": [-0.33, 3.02, 7.99], "O79": [7.6, 10.36, 9.62], "W81": [-0.25, 1.36, 7.12], "W82": [6.43, 11.51, 9.32], "W83": [9.27, 15.02, 4.18], "W84": [5.38, 3.39, 2.96], "W85": [1.12, 11.74, 6.93], "W86": [3.18, 12.36, 12.9], "W87": [1.65, 8.19, 0.55], "W88": [5.32, 4.0, 10.79], "W89": [3.17, 1.45, 3.64], "W90": [6.42, 1.01, 9.4], "W91": [7.42, 2.01, 0.29], "W94": [0.15, 10.72, 11.91], "W96": [6.22, 9.08, 1.61], "W98": [6.61, 13.07, 12.69], "W99": [3.18, 10.03, 10.06], "W100": [3.4, 1.02, 7.31], "W101": [1.92, 10.55, 3.45], "W102": [5.36, 12.21, 2.91], "W103": [10.2, 14.6, 7.53], "W104": [0.34, 4.17, 6.59], "W105": [4.32, 4.71, 7.55], "W107": [7.1, 12.73, 6.05]}}, {"charge": "0", "unpaired_electrons": 2, "carriers": "some trapped elsewhere in the film", "lowest_of_the_charges_tried_at_fermi_levels": "unknown, as one charge has no reliable energy", "formation_energy_in_hse06_ev": 2.61, "formation_energy_in_r2scan_ev": 2.81, "correction_included_in_hse06_ev": 0.09, "O_atoms_that_moved_over_1.2_angstrom_and_may_have_moved_the_defect": 2, "atoms_with_most_spin": [{"atom": "W103", "spin": 0.61, "from_where_the_vacancy_was_made_angstrom": 7.0, "bonds": "O at 1.77, O at 1.92, O at 1.97, O at 1.97, O at 1.99, O at 2.09 Å"}, {"atom": "W82", "spin": 0.25, "from_where_the_vacancy_was_made_angstrom": 4.5, "bonds": "O at 1.67, O at 1.86, O at 1.91, O at 1.94, O at 2.02, O at 2.50 Å"}, {"atom": "W99", "spin": 0.23, "from_where_the_vacancy_was_made_angstrom": 6.0, "bonds": "O at 1.67, O at 1.89, O at 1.94, O at 1.96, O at 1.97, O at 2.45 Å"}, {"atom": "W98", "spin": 0.18, "from_where_the_vacancy_was_made_angstrom": 1.8, "bonds": "O at 1.67, O at 1.86, O at 1.86, O at 1.93, O at 1.99 Å"}], "other_minima": [{"uncorrected_energy_over_this_in_hse06_ev": 0.36, "unpaired_electrons": 0}, {"uncorrected_energy_over_this_in_hse06_ev": 2.07, "unpaired_electrons": 2, "carriers": "on or beside the defect"}], "unpaired_electrons_tried_in_either_method": [0, 2], "starts": {"HSE06": 5, "r²SCAN": 18}, "largest_force_ev_per_angstrom": 0.028, "relaxed_positions_of_atoms_that_moved_over_0.15_angstrom": {"O1": [3.18, 6.5, 3.5], "O2": [7.82, 8.65, 1.16], "O3": [9.64, 2.54, 4.39], "O4": [0.51, 2.24, 5.8], "O5": [6.39, 2.63, -1.26], "O7": [8.35, 14.22, 0.16], "O8": [5.79, 5.49, 11.19], "O9": [0.77, 9.41, 4.44], "O10": [8.11, 1.36, 2.0], "O11": [3.58, 6.32, 8.23], "O13": [7.41, 13.3, 9.18], "O14": [10.28, 10.5, 7.42], "O15": [6.44, 2.91, 10.17], "O16": [4.79, 1.47, 8.72], "O17": [5.45, 9.74, 0.16], "O18": [4.47, 1.76, 2.37], "O19": [3.63, 8.8, 11.06], "O20": [3.68, 10.91, 3.52], "O21": [5.7, 5.18, 3.08], "O22": [-0.86, 11.9, 11.05], "O23": [11.24, 13.2, 6.49], "O24": [1.75, 2.08, 3.12], "O25": [0.19, 7.31, 0.72], "O27": [1.27, 10.28, 10.53], "O28": [2.41, 7.54, 6.07], "O29": [1.48, 13.57, 7.08], "O30": [5.96, 12.16, 4.81], "O31": [4.63, 12.04, 1.23], "O32": [6.59, 11.63, 7.35], "O33": [4.79, 10.56, 9.3], "O34": [4.23, 13.6, 3.51], "O35": [3.91, 4.15, 9.51], "O36": [6.24, 10.46, 2.77], "O37": [5.88, 4.65, 7.63], "O38": [2.98, 0.9, 5.55], "O39": [1.97, 9.2, 2.15], "O41": [1.55, 4.43, 4.84], "O42": [3.9, 5.33, 5.84], "O44": [9.97, 16.71, 0.24], "O45": [10.49, 1.85, 6.84], "O46": [4.94, 12.52, 13.28], "O47": [3.63, -0.64, 7.96], "O49": [1.81, 11.45, 5.32], "O50": [3.89, 4.26, 1.84], "O51": [3.64, 2.98, 7.15], "O53": [3.35, 11.51, 11.22], "O54": [2.78, 13.91, 12.33], "O55": [1.25, 11.63, 12.83], "O56": [7.74, 12.18, 13.41], "O57": [2.9, 15.18, 8.41], "O59": [1.18, 11.82, 2.64], "O60": [0.91, 9.86, -0.16], "O61": [7.97, 1.43, 8.52], "O62": [6.14, 12.28, 11.04], "O63": [8.18, 1.35, 5.82], "O65": [6.38, 3.15, 1.33], "O66": [6.5, 0.45, 11.09], "O68": [6.7, 13.14, 2.41], "O69": [5.32, 7.64, 2.22], "O70": [1.46, 5.24, 7.26], "O71": [2.36, 8.28, -1.13], "O72": [3.36, 6.33, 13.72], "O73": [4.19, 3.01, 4.37], "O75": [1.24, 6.51, 9.74], "O76": [-1.07, 4.71, 5.86], "O77": [6.46, 14.22, 6.63], "O78": [-0.21, 3.11, 7.96], "O79": [7.53, 10.45, 9.6], "W81": [-0.26, 1.37, 7.36], "W82": [6.34, 11.59, 9.28], "W83": [9.34, 15.07, 4.22], "W84": [5.39, 3.39, 3.02], "W86": [3.13, 12.35, 12.86], "W87": [1.61, 8.19, 0.62], "W88": [5.14, 3.98, 10.81], "W89": [3.19, 1.44, 3.68], "W90": [6.42, 1.05, 9.39], "W91": [7.41, 2.04, 0.33], "W94": [0.12, 10.64, 11.93], "W96": [6.24, 9.07, 1.58], "W98": [6.59, 13.12, 12.65], "W99": [3.14, 10.0, 10.02], "W100": [3.4, 0.98, 7.35], "W101": [1.95, 10.58, 3.48], "W102": [5.38, 12.21, 2.88], "W103": [10.2, 14.51, 7.55], "W104": [0.4, 4.04, 6.32], "W105": [4.2, 4.67, 7.57], "W107": [7.13, 12.73, 6.02]}}, {"charge": "−1", "unpaired_electrons": 1, "carriers": "some trapped elsewhere in the film", "lowest_of_the_charges_tried_at_fermi_levels": "unknown, as one charge has no reliable energy", "formation_energy_in_hse06_ev": 5.87, "formation_energy_in_r2scan_ev": 5.43, "correction_included_in_hse06_ev": -0.05, "O_atoms_that_moved_over_1.2_angstrom_and_may_have_moved_the_defect": 3, "atoms_with_most_spin": [{"atom": "W100", "spin": 0.65, "from_where_the_vacancy_was_made_angstrom": 7.2, "bonds": "O at 1.72, O at 1.93, O at 1.98, O at 2.04, O at 2.07, O at 2.09 Å"}, {"atom": "W103", "spin": 0.55, "from_where_the_vacancy_was_made_angstrom": 7.0, "bonds": "O at 1.76, O at 1.91, O at 1.95, O at 1.98, O at 1.99, O at 2.08 Å"}, {"atom": "W99", "spin": -0.26, "from_where_the_vacancy_was_made_angstrom": 6.0, "bonds": "O at 1.67, O at 1.89, O at 1.92, O at 1.97, O at 1.98, O at 2.50 Å"}, {"atom": "W81", "spin": 0.22, "from_where_the_vacancy_was_made_angstrom": 8.4, "bonds": "O at 1.77, O at 1.88, O at 1.88, O at 1.91, O at 1.96, O at 2.21 Å"}], "other_minima": [{"uncorrected_energy_over_this_in_hse06_ev": 0.18, "unpaired_electrons": 1}], "unpaired_electrons_tried_in_either_method": [1, 3], "starts": {"HSE06": 2, "r²SCAN": 21}, "largest_force_ev_per_angstrom": 0.044, "relaxed_positions_of_atoms_that_moved_over_0.15_angstrom": {"O1": [3.05, 6.4, 3.46], "O2": [7.81, 8.46, 1.34], "O3": [9.66, 2.51, 4.26], "O4": [0.45, 2.26, 5.81], "O5": [6.44, 2.56, -1.33], "O6": [10.67, 13.89, 4.1], "O7": [8.41, 14.19, 0.19], "O8": [5.88, 5.46, 11.28], "O9": [0.75, 9.39, 4.4], "O11": [3.54, 6.25, 8.16], "O12": [8.56, 11.24, 5.43], "O13": [7.58, 13.3, 9.22], "O14": [10.37, 10.64, 7.55], "O15": [6.63, 2.93, 10.21], "O16": [4.98, 1.48, 8.76], "O17": [5.59, 9.69, 0.14], "O18": [4.42, 1.7, 2.31], "O19": [3.78, 8.75, 10.94], "O20": [3.66, 10.85, 3.46], "O21": [5.61, 5.12, 2.99], "O22": [-0.68, 11.94, 10.99], "O23": [11.3, 13.24, 6.44], "O24": [1.66, 1.97, 3.07], "O25": [0.11, 7.31, 0.62], "O26": [0.42, 6.7, 4.67], "O27": [1.39, 10.2, 10.45], "O28": [2.36, 7.51, 6.02], "O29": [1.47, 13.56, 6.98], "O30": [6.01, 12.16, 4.8], "O31": [4.68, 11.97, 1.2], "O32": [6.7, 11.76, 7.35], "O33": [4.91, 10.57, 9.21], "O34": [4.24, 13.53, 3.46], "O35": [4.12, 4.15, 9.46], "O36": [6.23, 10.39, 2.8], "O37": [5.94, 4.7, 7.46], "O38": [2.91, 0.9, 5.45], "O39": [1.9, 9.19, 2.06], "O41": [1.4, 4.4, 4.81], "O42": [3.79, 5.26, 5.8], "O43": [-1.65, 8.34, 5.39], "O44": [9.97, 16.73, 0.15], "O45": [10.62, 1.85, 6.81], "O46": [4.96, 12.56, 13.21], "O47": [3.67, -0.63, 8.01], "O49": [1.79, 11.43, 5.25], "O50": [3.81, 4.21, 1.73], "O51": [3.73, 2.94, 7.13], "O53": [3.44, 11.43, 11.18], "O54": [2.68, 13.78, 12.28], "O55": [1.33, 11.41, 12.81], "O56": [7.74, 12.12, 13.41], "O57": [2.92, 15.2, 8.4], "O58": [2.41, 11.23, 7.96], "O59": [1.18, 11.82, 2.58], "O60": [0.9, 9.82, -0.31], "O61": [8.11, 1.45, 8.54], "O62": [6.24, 12.26, 11.01], "O63": [8.22, 1.42, 5.84], "O65": [6.33, 3.1, 1.24], "O66": [6.58, 0.45, 11.14], "O67": [9.0, 13.01, 7.04], "O68": [6.73, 13.07, 2.4], "O70": [1.32, 5.3, 7.18], "O71": [2.34, 8.18, -1.22], "O72": [3.29, 6.35, 13.68], "O73": [4.1, 3.0, 4.27], "O75": [1.25, 6.56, 9.69], "O76": [-1.26, 4.7, 5.87], "O77": [6.43, 14.3, 6.63], "O78": [-0.23, 3.15, 7.96], "O79": [7.64, 10.44, 9.53], "O80": [8.14, 13.88, 4.66], "W81": [0.11, 1.37, 7.46], "W82": [6.48, 11.59, 9.21], "W84": [5.34, 3.32, 2.93], "W85": [1.18, 11.79, 6.89], "W86": [3.15, 12.26, 12.82], "W87": [1.55, 8.18, 0.53], "W88": [5.28, 3.95, 10.82], "W89": [3.12, 1.39, 3.64], "W90": [6.57, 1.04, 9.43], "W91": [7.46, 2.02, 0.31], "W94": [0.19, 10.54, 11.8], "W95": [0.01, 8.2, 5.6], "W96": [6.23, 8.99, 1.62], "W97": [1.84, 7.09, 8.21], "W98": [6.64, 13.1, 12.62], "W99": [3.27, 9.98, 9.94], "W100": [3.69, 0.9, 7.22], "W101": [1.92, 10.55, 3.41], "W102": [5.4, 12.17, 2.86], "W103": [10.29, 14.58, 7.53], "W104": [0.24, 4.07, 6.32], "W105": [4.26, 4.63, 7.52], "W107": [7.24, 12.85, 5.89]}}, {"charge": "−2", "unpaired_electrons": 4, "carriers": "some trapped elsewhere in the film", "lowest_of_the_charges_tried_at_fermi_levels": "unknown, as one charge has no reliable energy", "O_atoms_that_moved_over_1.2_angstrom_and_may_have_moved_the_defect": 3, "atoms_with_most_spin": [{"atom": "W103", "spin": 0.77, "from_where_the_vacancy_was_made_angstrom": 7.1, "bonds": "O at 1.80, O at 1.89, O at 1.97, O at 2.00, O at 2.04, O at 2.09 Å"}, {"atom": "W100", "spin": 0.64, "from_where_the_vacancy_was_made_angstrom": 7.2, "bonds": "O at 1.72, O at 1.94, O at 1.98, O at 2.04, O at 2.05, O at 2.08 Å"}, {"atom": "W81", "spin": 0.63, "from_where_the_vacancy_was_made_angstrom": 8.3, "bonds": "O at 1.78, O at 1.91, O at 1.95, O at 1.97, O at 2.02, O at 2.11 Å"}, {"atom": "W99", "spin": 0.3, "from_where_the_vacancy_was_made_angstrom": 6.0, "bonds": "O at 1.67, O at 1.91, O at 1.93, O at 1.96, O at 1.99, O at 2.41 Å"}], "other_minima": [{"uncorrected_energy_over_this_in_hse06_ev": 0.51, "unpaired_electrons": 0}], "unpaired_electrons_tried_in_either_method": [0, 2, 4], "starts": {"HSE06": 2, "r²SCAN": 19}, "largest_force_ev_per_angstrom": 0.036, "relaxed_positions_of_atoms_that_moved_over_0.15_angstrom": {"O1": [3.13, 6.42, 3.49], "O2": [7.8, 8.51, 1.27], "O3": [9.74, 2.5, 4.26], "O4": [0.46, 2.34, 5.74], "O5": [6.49, 2.51, -1.3], "O7": [8.48, 14.15, 0.19], "O8": [5.9, 5.4, 11.3], "O9": [0.75, 9.41, 4.4], "O10": [8.15, 1.44, 2.06], "O11": [3.55, 6.25, 8.22], "O13": [7.56, 13.26, 9.2], "O14": [10.32, 10.55, 7.47], "O15": [6.62, 2.88, 10.21], "O16": [4.93, 1.43, 8.79], "O17": [5.55, 9.74, 0.12], "O18": [4.45, 1.73, 2.3], "O19": [3.73, 8.79, 10.98], "O20": [3.67, 10.9, 3.46], "O21": [5.64, 5.16, 2.95], "O22": [-0.73, 11.98, 11.03], "O23": [11.34, 13.16, 6.48], "O24": [1.68, 2.01, 3.03], "O25": [0.11, 7.4, 0.66], "O27": [1.36, 10.26, 10.5], "O28": [2.39, 7.54, 6.05], "O29": [1.49, 13.51, 7.05], "O30": [5.99, 12.15, 4.81], "O31": [4.72, 12.03, 1.19], "O32": [6.7, 11.73, 7.35], "O33": [4.9, 10.56, 9.23], "O34": [4.26, 13.58, 3.45], "O35": [4.09, 4.12, 9.5], "O36": [6.24, 10.42, 2.78], "O37": [5.97, 4.73, 7.56], "O38": [2.92, 0.94, 5.43], "O39": [1.92, 9.24, 2.11], "O41": [1.47, 4.44, 4.82], "O42": [3.87, 5.31, 5.85], "O44": [10.01, 16.68, 0.24], "O45": [10.56, 1.8, 6.81], "O46": [5.02, 12.54, 13.21], "O47": [3.61, -0.64, 7.98], "O49": [1.82, 11.43, 5.28], "O50": [3.8, 4.25, 1.71], "O51": [3.79, 2.95, 7.13], "O53": [3.44, 11.49, 11.17], "O54": [2.81, 13.88, 12.28], "O55": [1.33, 11.58, 12.82], "O56": [7.81, 12.1, 13.39], "O57": [2.93, 15.24, 8.34], "O59": [1.17, 11.86, 2.63], "O60": [0.93, 9.91, -0.23], "O61": [8.0, 1.48, 8.42], "O62": [6.27, 12.23, 11.01], "O63": [8.09, 1.52, 5.82], "O65": [6.34, 3.11, 1.23], "O66": [6.62, 0.41, 11.12], "O67": [9.03, 13.03, 6.99], "O68": [6.77, 13.1, 2.43], "O70": [1.4, 5.32, 7.16], "O71": [2.35, 8.28, -1.16], "O72": [3.25, 6.4, 13.66], "O73": [4.11, 3.04, 4.25], "O75": [1.22, 6.52, 9.69], "O76": [-1.22, 4.79, 5.83], "O77": [6.42, 14.28, 6.64], "O78": [-0.25, 3.22, 7.92], "O79": [7.64, 10.38, 9.52], "O80": [8.09, 13.87, 4.65], "W81": [0.12, 1.39, 7.36], "W82": [6.47, 11.54, 9.21], "W84": [5.37, 3.35, 2.91], "W85": [1.2, 11.75, 6.96], "W86": [3.2, 12.33, 12.81], "W87": [1.56, 8.24, 0.58], "W88": [5.27, 3.9, 10.84], "W89": [3.14, 1.44, 3.63], "W90": [6.54, 1.01, 9.39], "W91": [7.51, 1.96, 0.4], "W94": [0.19, 10.66, 11.87], "W96": [6.23, 9.03, 1.59], "W97": [1.84, 7.08, 8.23], "W98": [6.7, 13.08, 12.61], "W99": [3.23, 10.01, 9.97], "W100": [3.67, 0.9, 7.21], "W102": [5.41, 12.21, 2.87], "W103": [10.32, 14.6, 7.5], "W104": [0.24, 4.11, 6.33], "W105": [4.28, 4.64, 7.56], "W107": [7.23, 12.84, 5.89]}}]}